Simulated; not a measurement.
{"formula": "VSb2Se4", "space_group": "C2/m", "property": "relaxed structure and formation energy", "method": {"name": "r²SCAN+rVV10", "program": "dft", "known_error": "On crystals of molecules or chains in our tests, it missed measured formation enthalpies by 0.07 eV per atom and volumes by 3% on average. Its competing phases and elements may have used any of our builds. Put on one zero, their energies agreed within 0.13 meV per atom in nine of ten, but about one magnetic run in fifty ended in another state."}, "notes": ["A learned potential took the relaxation's first steps, and DFT finished it. No distortion of lower symmetry was looked for, except any that an order of spins or orbitals brings, so the crystal may be unstable against one.", "The values with spin–orbit coupling rest on a further run, with no atom moved and the spins started along c. All the others leave it out.", "The hull is built from a list of measured and predicted phases of these elements, in the same method. Most of those were relaxed by a learned potential and then loosely by DFT, which in a few left the potential's cell as it was.", "In our tests the cohesive energies of 22 transition metals missed by 0.4 eV per atom on average, and a compound carries its elements' errors in proportion.", "A label such as V1 counts that element's sites, in the structure's order.", "The formation energy is relative to bcc V, rhombohedral Sb and trigonal Se.", "Our list of phases has no other structure of this formula, so none was compared.", "Without a U, the gap in r²SCAN+rVV10 of a compound with moments on an open d shell can be several times too narrow.", "r²SCAN+rVV10 can choose the wrong magnetic order, or give one to a crystal that really has none."], "values": {"formation_energy_eV_per_atom": -0.497, "energy_above_hull_meV_per_atom": 43, "cohesive_energy_eV_per_atom": 3.54, "band_gap_eV": 0.37, "gap_is_direct": false, "least_direct_gap_eV": 0.43, "density_g_per_cm3": 5.54, "volume_Å3_per_atom": 26.15, "magnetic_order": "ferromagnetic", "kind_of_order_is_decided_in_this_method": true, "net_moment_μB_per_formula_unit": 3.0, "formation_energy_with_spin_orbit_eV_per_atom": -0.491, "band_gap_with_spin_orbit_eV": 0.35, "dimensions_of_bonding": 1, "is_polar": false, "nearest_neighbours_Å": {"V–Se": 2.61, "Sb–Se": 2.63}, "neighbours": {"V1 and V2": "6 Se at 2.61 to 2.67 Å [VSe₆ octahedron, angles 84 to 96°]", "Sb1": "6 Se (3 at 2.63 to 2.70 and 3 at 3.14 to 3.30 Å)", "Sb2": "5 Se (1 at 2.63, 2 at 2.70 and 2 at 3.17 Å) [2 more Se at 3.68 Å]", "Se1": "1 V at 2.61 Å and 3 Sb (2 at 2.70 and 1 at 3.30 Å)", "Se2": "1 V at 2.67 Å and 2 Sb at 2.70 Å", "Se3 and Se4": "3 Sb (1 at 2.63 and 2 at 3.14 to 3.17 Å) and 2 V at 2.65 to 2.67 Å"}, "shortest_distances_of_other_pairs_Å": {"V–Sb": 3.79, "V–V": 3.93, "Sb–Sb": 3.93}, "lowest_mixture_of_other_formulas": [{"formula": "VSbSe3", "space_group": "Pnma", "share_of_atoms": 0.714, "formation_energy_eV_per_atom": -0.659, "structure_is_by_analogy": true}, {"formula": "Sb2Se3", "space_group": "Pnma", "share_of_atoms": 0.238, "formation_energy_eV_per_atom": -0.289, "structure_is_from": "the Materials Project"}, {"formula": "Sb", "share_of_atoms": 0.048}], "energy_above_that_mixture_meV_per_atom": 43}, "structure": {"cell": {"a": 13.001, "b": 3.927, "c": 15.703, "beta": 114.04}, "sites": [["V", "2a", 0, 0, 0], ["V", "2c", 0, 0, 0.5], ["Sb", "4i", 0.2313, 0, 0.3738], ["Sb", "4i", 0.3569, 0, 0.1335], ["Se", "4i", 0.0122, 0, 0.1703], ["Se", "4i", 0.1593, 0, 0.6738], ["Se", "4i", 0.3493, 0, 0.9637], ["Se", "4i", 0.3926, 0, 0.5427]], "relaxed_in": "r²SCAN+rVV10", "before_relaxation": {"source": "a guess, made by putting other elements into another crystal's structure, and relaxing or resizing it with learned potentials", "space_group": "C2/m", "cell": {"a": 13.051, "b": 3.947, "c": 15.931, "beta": 114.14}, "sites": [["V", "2a", 0, 0, 0], ["V", "2c", 0, 0, 0.5], ["Sb", "4i", 0.2341, 0, 0.377], ["Sb", "4i", 0.3607, 0, 0.1305], ["Se", "4i", 0.0143, 0, 0.1697], ["Se", "4i", 0.1617, 0, 0.6729], ["Se", "4i", 0.3499, 0, 0.9632], ["Se", "4i", 0.395, 0, 0.5441]]}}, "notes_on_the_results": {"notes": ["Through its 6 Se, V1 shares edges with 2 V and 6 Sb, and corners with 6 Sb. Through its 6 Se, V2 shares edges with 2 V and 6 Sb, and corners with 4 Sb. Through its 6 Se, Sb1 shares edges with 3 V and 4 Sb, and corners with 3 V and 2 Sb (Sb–Se–Sb 119°). Through its 5 Se, Sb2 shares edges with 3 V and 4 Sb, and corners with 2 V and 2 Sb (Sb–Se–Sb 119°).", "The strongest bonds, judged by their lengths, form chains, and the shortest contact between those is Sb–Se at 3.14 Å.", "The relaxed crystal is itself among the listed phases, one built by analogy with a form of MnSb₂Se₄.", "The band gap is indirect, from a point near k = (0.89, 0, −0.22) to a point near k = (0.52, 0, −0.59). At their nearest, the two edges' k-points lie 0.27 Å⁻¹ apart. Both edges of the gap belong to the majority spin. The least direct gap within one spin lies at a point near k = (0.56, 0, −0.68). Here k is in the reciprocal axes of the conventional cell."]}, "run_times": {"relaxation_and_ground_state": ["The learned potential PET-OMat, first guess at the structure, which DFT may not use (14 atoms): 12 s on 4 vCPUs (AMD EPYC).", "r²SCAN+rVV10 single point, 17 runs (spin-polarised): from 9 s (14 atoms, 64 k-points, light settings) to 43 s (56 atoms, 24 k-points, light settings) on 16 vCPUs (AMD EPYC), summing to 4.8 min.", "r²SCAN+rVV10 single point (14 atoms, 64 k-points, light settings): 19 s on 4 vCPUs (AMD EPYC).", "r²SCAN+rVV10 relaxation, 5 runs (spin-polarised): from 17 s (14 atoms, 120 k-points, 2 steps) to 34 s (28 atoms, 60 k-points, 2 steps) on 16 vCPUs, summing to 1.9 min.", "r²SCAN+rVV10 single point with band energies, 5 runs (14 atoms, spin-polarised): from 18 s (40 k-points, bands at 17 k-points) to 46 s (120 k-points, bands at 147 k-points) on 16 vCPUs (AMD EPYC), summing to 2.2 min.", "r²SCAN+rVV10+SOC single point with band energies (14 atoms, 40 k-points, bands at 17 k-points): 37 s on 16 vCPUs (AMD EPYC).", "Together these used 2.6 vCPU-hours."]}}